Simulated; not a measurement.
{"formula": "BaAg2SnSe4", "space_group": "I222", "property": "orbital make-up of the electronic states", "method": {"name": "r²SCAN+rVV10, with Löwdin's projections of the states", "program": "our DFT code", "known_error": "In our tests on 61 crystals, our DFT code and VASP agreed within 0.05 eV on a centre and 1 point on a share nine times in ten, but another choice of orbitals often changes a share by 10 to 60% of itself, and typically moves a centre by 0.1 eV, or by 0.3 for an early metal's d and 0.7 for a metal's p."}, "notes": ["Our DFT code projects the states on free atoms' orbitals, made orthogonal by Löwdin's method, and our own script averages over energy, so counts and shares are approximate.", "A shell's centre is the mean energy of the middle 80% of its filled states, over all its element's atoms, and its marks are the means around their 10% and 90% points. Its count includes its share of the bonds, so a formally empty shell has one too.", "Energies are from the valence-band top, and states are counted down to −12 eV, or −17 for Ba 5p, Sn 5s, Sn 5p and Se 4p. A shell may have gaps between its marks, so its centre is a mean and needn't be a level. Weight in a distant band can pull a mark far out, and the centre too.", "The shares of the highest filled and the lowest empty state are means over any states that are degenerate with them. Those within 0.3 eV can differ, since a flatter band nearby can outweigh that state.", "The rest of the states lies in shells that aren't named, such as most elements' outer s, or in no orbital, as between the atoms. At the lowest empty state it is so large that the named shells are a poor description. Most metals' empty p shells aren't projected on, so their neighbours' counts and shares take in part of that weight.", "The empty d shell of Ba is projected on for the shares, and not for the counts.", "The d shell of Ba is wide enough to take in part of the neighbours' states, so its weight in the filled states can be too high.", "These states are calculated without spin–orbit coupling, which would split Ba 5p, Se 4p and Sn 5p.", "The remaining notes are on the crystal's structure and ground state.", "r²SCAN+rVV10 puts Cu's and Ag's filled d levels too high, so such a compound's gap is typically 0.6 to 1.1 eV too narrow, and can close."], "structure": {"cell": {"a": 7.141, "b": 7.471, "c": 8.331}, "sites": [["Ag", "4i", 0, 0, 0.3207], ["Ba", "2b", 0.5, 0, 0], ["Sn", "2d", 0, 0.5, 0], ["Se", "8k", 0.2051, 0.3021, 0.174]], "relaxed_in": "r²SCAN+rVV10", "starting_structure": "a measured one from the Crystallography Open Database"}, "values": {"filled_shells": {"Ag 4d": {"electrons_per_atom": 9.8, "centre_eV": -4.37, "lower_mark_eV": -5.4, "upper_mark_eV": -2.9}, "Ba 5p": {"electrons_per_atom": 6.0, "centre_eV": -13.82, "lower_mark_eV": -14.5, "upper_mark_eV": -13.2}, "Sn 5s": {"electrons_per_atom": 1.3, "centre_eV": -9.23, "lower_mark_eV": -14.7, "upper_mark_eV": -6.8}, "Sn 5p": {"electrons_per_atom": 2.1, "centre_eV": null, "lower_mark_eV": null, "upper_mark_eV": -3.1}, "Se 4p": {"electrons_per_atom": 4.8, "centre_eV": -3.43, "lower_mark_eV": -6.0, "upper_mark_eV": -1.8}}, "shares_within_0.3_eV_of_the_valence_band_top_percent": {"Se 4p": 67, "Ag 4d": 25, "Sn 5p": 1, "the rest": 6}, "shares_within_0.3_eV_of_the_conduction_band_bottom_percent": {"Se 4p": 34, "Sn 5s": 17, "Ba 5d": 6, "Ag 4d": 4, "the rest": 38}, "shares_of_the_highest_filled_state_percent": {"Se 4p": 70, "Ag 4d": 25, "the rest": 4}, "shares_of_the_lowest_empty_state_percent": {"Se 4p": 27, "Sn 5s": 12, "Ag 4d": 5, "Ba 5d": 4, "the rest": 52}}, "ground_state": {"method": "r²SCAN+rVV10", "program": "our DFT code", "energy_above_hull_meV_per_atom": 0, "magnetic_order": "none"}, "notes_on_the_results": {"notes": ["Part of Sn 5p lies far down, among the s bands, which pull its lower mark down to −13.9 eV, and can pull its centre too, which comes out at −6.41 eV, so neither is given as a value.", "The highest energy at which Ba 5p holds most of the states is −13.89 eV, with no empty range between that and the next filled states."]}, "run_times": {"this_property": ["Our DFT code, r²SCAN+rVV10 single point with density of states, 2 runs (8 atoms, 6×6×6 k-mesh, 11×11×11 k-mesh for the density of states): 27 to 40 s each on 16 vCPUs (AMD EPYC).", "Of these, the runs added for the analysis of the shells used 11 vCPU-minutes.", "Of these, the runs added for the analysis of the band edges used 7.2 vCPU-minutes."]}}